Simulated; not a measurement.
{"formula": "Ce2Hf2O5Se2", "space_group": "I4/mmm", "property": "refractive index and optical absorption", "method": {"name": "r²SCAN by independent particles, moved to HSE06's gap, without excitons, local fields, phonons or spin–orbit coupling", "program": "dft", "known_error": "We have no test on magnets, and in our tests on 54 other crystals with direct gaps over 1.2 eV, it missed the refractive index measured below the gap by 3% on average."}, "notes": ["Spin–orbit coupling, which is left out, splits a partly filled f shell, and may change the gap and this spectrum markedly.", "The onsets share the error of HSE06's gap. We have no test on such magnets, and in our tests on 44 magnetic insulators of 3d metals HSE06 missed the measured gap by 0.7 eV on average.", "Coordinates of k are in the reciprocal axes of the conventional cell.", "The remaining notes are on the crystal's structure and ground state.", "r²SCAN leaves the 4f electron of trivalent Ce at the Fermi level, which can make an insulator a metal. A partly filled 4f shell has several states in r²SCAN, and a calculation can end in one that is up to 0.1 eV per atom above the lowest.", "Beside the open 4f shell of trivalent Ce, Eu or Yb, the gap in r²SCAN usually opens at the 4f levels, and was 4 to 8 times too narrow in our tests on five oxides.", "r²SCAN can choose the wrong magnetic order, or give one to a crystal that really has none."], "caution": "Some of these results are doubtful; see the notes after them.", "structure": {"cell": {"a": 4.033, "c": 24.736}, "sites": [["Ce", "4e", 0, 0, 0.3354], ["Hf", "4e", 0, 0, 0.0782], ["O", "2a", 0, 0, 0], ["O", "8g", 0, 0.5, 0.0992], ["Se", "4e", 0, 0, 0.2042]], "relaxed_in": "r²SCAN", "starting_structure": "a calculated one from the Alexandria database"}, "values": {"refractive_index_at_long_wavelengths": 2.18, "electronic_permittivity": 4.77, "refractive_index_at_589_nm": 2.28, "refractive_index_at_589_nm_by_polarisation": {"across c": 2.32, "along c": 2.2}, "birefringence_at_long_wavelengths": 0.073, "birefringence_at_589_nm": 0.178, "abbe_number": null, "onset_of_direct_absorption_at_1_per_μm_eV": 2.32, "onset_above_band_gap_eV": 0.0, "onset_of_direct_absorption_at_10_per_μm_eV": 4.48, "direct_absorption_at_589_nm_per_μm": 0, "efficiency_of_an_ideal_solar_cell_0.5_μm_thick_by_direct_absorption_percent": 13.5}, "ground_state": {"method": "r²SCAN", "program": "dft", "energy_above_hull_meV_per_atom": 21, "magnetic_order": "ferromagnetic", "kind_of_order_is_decided_in_this_method": false}, "notes_on_the_results": {"notes": ["Every transition is moved up by 1.79 eV, which makes the least direct gap 2.32 eV, as in HSE06. That is also its band gap.", "The transition across r²SCAN's least direct gap, at the zone-boundary point k = (0, 0, 1), is weak: its Kane energy 2|p|²/m is 0.18 eV, as a mean over polarisations (0.26 across c and 0.00 along c). The first transition at that point whose mean Kane energy is 1 eV or more lies 1.97 eV higher.", "Some polarisation reaches 1 per μm at 2.32 eV, and at 2.76 eV all of them do, a spread of 0.44 eV. By axis, it is first reached at 2.32 eV across c and 2.76 eV along c.", "Up to 9 eV, the mean ε₂, smoothed by 0.1 eV, has peaks of 0.59 at 2.8 eV, 3.1 at 5.3 eV, 3.2 at 6.2 eV and 8.1 at 7.6 eV.", "The mean index rises by 0.0160 from 656 to 486 nm, for an Abbe number of 80.1, which doesn't count, since the crystal absorbs at or near those wavelengths.", "Sunlight (AM1.5G) offers 8.6 mA/cm² above the band gap of 2.32 eV, of which a film 500 nm thick on a mirror, with no reflection at its front, absorbs 7.3. With only the radiative loss of a perfect absorber with that gap, a film's efficiency would be 13.5%. That is as uncertain as the absorption near the edge.", "The shift exceeds the gap that it corrects, so the strength of the absorption near the edge is uncertain. Where that absorption is strong, the index is uncertain too, even at long wavelengths. In a magnet one shift for all transitions is crude, and those within an ion's own shell, which colour many such crystals, are missing. r²SCAN misplaces the f levels of Ce, so the transitions from or to them are unreliable.", "The order of its spins splits polarisations that the given structure makes alike, so the spread of the onsets is unsure, and the birefringence may owe something to that order.", "The remaining notes are on the crystal's structure and ground state.", "The magnetic order is undecided, since the lowest states are too close to rank with confidence.", "The gap depends on the order: in r²SCAN and on the same k-points, another state, with opposed spins and no net moment, has a gap that is 0.21 eV wider."]}, "run_times": {"this_property": ["HSE06 single point with band energies (11 atoms, 49 k-points, bands at 4 k-points, spin-polarised): 4.1 min on 16 vCPUs (Intel Xeon).", "r²SCAN single point with independent-particle optics, 2 runs (11 atoms, 200 k-points, spin-polarised): 2.7 min (1 k-point for the optics, 50 empty bands) and 25 min (75 empty bands, k·p interpolation between the k-points) on 4 vCPUs (Intel Xeon).", "Together these used 2.9 vCPU-hours."]}}